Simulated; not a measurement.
{"formula": "Hf3Ni2Si4", "space_group": "C2/m", "property": "orbital make-up of the electronic states", "method": {"name": "r²SCAN, with Löwdin's projections of the states", "program": "our DFT code", "known_error": "In our tests on 61 crystals, our DFT code and VASP agreed within 0.05 eV on a centre and 1 point on a share nine times in ten, but another choice of orbitals often changes a share by 10 to 60% of itself, and typically moves a centre by 0.1 eV, or by 0.3 for an early metal's d and 0.7 for a metal's p."}, "notes": ["Our DFT code projects the states on free atoms' orbitals, made orthogonal by Löwdin's method, and our own script averages over energy, so counts and shares are approximate.", "A shell's centre is the mean energy of the middle 80% of its filled states, over all its element's atoms, and its marks are the means around their 10% and 90% points. Its count includes its share of the bonds, so a formally empty shell has one too.", "Energies are from the Fermi level, and states are counted down to −12 eV, or −17 for Hf 5d and Si 3p. A shell may have gaps between its marks, so its centre is a mean and needn't be a level. Weight in a distant band can pull a mark far out, and the centre too.", "Densities of states are of both spins, and are converged to about 5%, except beside narrow peaks and in dips. Those at the Fermi level are averaged over about 0.1 eV, so beside a steep edge they take in its tail.", "The rest of the states lies in shells that aren't named, such as most elements' outer s, or in no orbital, as between the atoms. Most metals' empty p shells aren't projected on, so their neighbours' counts and shares take in part of that weight.", "These states are calculated without spin–orbit coupling, which would split Hf 5d."], "structure": {"cell": {"a": 9.555, "b": 3.907, "c": 7.592, "beta": 109.04}, "sites": [["Hf", "2a", 0, 0, 0], ["Hf", "4i", 0.3702, 0, 0.3068], ["Ni", "4i", 0.3331, 0, 0.6699], ["Si", "4i", 0.0957, 0, 0.4173], ["Si", "4i", 0.28, 0, 0.9314]], "relaxed_in": "r²SCAN", "starting_structure": "a calculated one from the Alexandria database"}, "values": {"filled_shells": {"Hf 5d": {"electrons_per_atom": 3.3, "centre_eV": -3.04, "lower_mark_eV": -7.9, "upper_mark_eV": -0.5}, "Ni 3d": {"electrons_per_atom": 8.9, "centre_eV": -2.74, "lower_mark_eV": -4.3, "upper_mark_eV": -1.2}, "Si 3p": {"electrons_per_atom": 3.0, "centre_eV": -4.29, "lower_mark_eV": -7.9, "upper_mark_eV": -1.5}}, "states_at_the_fermi_level_per_eV_per_atom": 0.31, "mean_states_per_eV_per_atom_in_ranges_from_the_fermi_level": {"−1.5 to 0 eV": 0.54, "−0.3 to 0 eV": 0.32, "0 to 0.3 eV": 0.33, "0 to 1.5 eV": 0.36}, "shares_at_the_fermi_level_percent": {"Hf 5d": 60, "Ni 3d": 19, "Si 3p": 13, "the rest": 9}, "states_at_the_fermi_level_per_eV_per_atom_of_its_element": {"Hf 5d": 0.56, "Ni 3d": 0.26, "Si 3p": 0.091}}, "ground_state": {"method": "r²SCAN", "program": "our DFT code", "energy_above_hull_meV_per_atom": 26, "magnetic_order": "none"}, "notes_on_the_results": {"notes": ["Within 1.5 eV of the Fermi level the density of states, per eV and atom and averaged over about 0.1 eV, is highest (0.82) at −1.30 eV. Within 1.5 eV of the Fermi level it is lowest (0.21) at +0.65 eV."]}, "run_times": {"this_property": ["Our DFT code, r²SCAN single point with density of states (9 atoms, 500 k-points, 2,916-point k-mesh for the density of states): 43 s on 16 vCPUs (AMD EPYC)."]}}